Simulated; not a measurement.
{"formula": "BaZrO3", "space_group": "Pm-3m", "property": "vacancy", "of": {"defect": "O vacancy", "charge": 0}, "method": {"name": "r²SCAN supercell, relaxed in a fixed cell", "program": "dft", "known_error": "In 25 pure metals the vacancy's energy was 0.3 eV from the measured one on average and up to 1.1 eV off, and O's in twelve oxides 0.8 eV and up to 1.9; no alloy or metallic compound was checked, and of magnetic compounds only two oxides, whose O vacancies were 0.3 and 0.9 eV too high."}, "notes": ["It is in a supercell of 60 atoms that repeats every 10.3 Å.", "In the compound the chemical potential of O is at most its element's, and wherever it is lower, the vacancy costs less by as much.", "Only the neutral defect was calculated, though in a crystal with a gap a charged one may cost less.", "The remaining notes are on the crystal's structure and ground state.", "The gap in r²SCAN is typically 20 to 30% too narrow, by our tests."], "values": {"formation_energy_with_its_atom_put_in_its_element_eV": 7.01, "the_same_with_no_atom_moved_eV": 7.04, "element_as": "O₂ molecules", "change_of_net_moment_muB": 0.0}, "structure": {"cell": {"a": 4.205}, "sites": [["Ba", "1a", 0, 0, 0], ["Zr", "1b", 0.5, 0.5, 0.5], ["O", "3c", 0, 0.5, 0.5]], "relaxed_in": "r²SCAN", "starting_structure": "a measured one from the Crystallography Open Database"}, "ground_state": {"method": "r²SCAN", "program": "dft", "energy_above_hull_meV_per_atom": 0, "magnetic_order": "none"}, "notes_on_the_results": {"notes": ["Relaxing moves the nearest atoms: 2 Zr by 0.01 Å outwards on average.", "The crystal's gap in r²SCAN is 3.73 eV, and the vacancy leaves 2.0 electrons in it, about 3.2 eV above the valence band.", "A learned potential (PET-OMat) gave DFT its first guess, and found no other low minimum by pushing the atoms around this vacancy."]}, "run_times": {"this_property": ["The learned potential PET-OMat, relaxations of a supercell with a vacancy (59 atoms, 1 defect position): 27 s on 16 vCPUs (Intel Xeon).", "r²SCAN relaxation in a fixed cell, 2 runs (8 k-points): 53 s (59 atoms, 6 steps) and 1.7 min (60 atoms, 4 steps) on 16 vCPUs (AMD EPYC).", "r²SCAN single point, 4 runs (59 atoms): from 25 s (3×3×3 k-mesh) to 78 s (8 k-points, spin-polarised) on 16 vCPUs (AMD EPYC), summing to 2.9 min.", "r²SCAN single point, 2 runs (5 atoms): 2 s (96 k-points) and 4 s (324 k-points) on 4 vCPUs (AMD EPYC).", "Together these used 95 vCPU-minutes.", "Its runs, timed or not, include those on the perfect crystal, but not any shared ones behind its element's energy."]}}